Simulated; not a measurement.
{"formula": "Cs2LiTiSb2", "space_group": "Ibam", "property": "electric field gradients and quadrupole couplings", "method": {"name": "r²SCAN+rVV10", "program": "dft", "known_error": "In our tests on 74 crystals, none a known magnet or with a U, 83 quadrupole couplings lay typically 10% from the measured ones, but small ones can be far off, and in four salts with nearly degenerate d orbitals Fe's Mössbauer splittings were mostly 1.6 to 3 times too large."}, "notes": ["The gradients are for atoms at rest. Vzz is the tensor's principal value of largest size. A coupling is the size of eQVzz/h, for the isotope's tabulated quadrupole moment Q (Stone, IAEA, INDC(NDS)-0833, 2021).", "Spin–orbit coupling is left out, which can move the gradients at and beside Sb. In our tests it moved some heavy elements' by next to nothing, and Bi's in Bi₂Se₃ by over half.", "The gradients are those of the magnetic state, whose order, uneven filling of the orbitals or slight distortion can give a site a gradient or an asymmetry that the structure's symmetry forbids. Where it makes a site's atoms differ, the largest is given. An NQR line leaves out the hyperfine field of that order, which would split it.", "The remaining notes are on the crystal's structure and ground state.", "Without a U, the gap in r²SCAN+rVV10 of a compound with moments on an open d shell can be several times too narrow.", "r²SCAN+rVV10 can choose the wrong magnetic order, or give one to a crystal that really has none."], "caution": "Some of these results are doubtful; see the notes after them.", "values": {"sites": {"Cs": {"Vzz_1e21_V_per_m2": -1.58, "asymmetry": 0.02, "isotope": "133Cs", "quadrupole_coupling_size_MHz": 0.131, "highest_NQR_line_MHz": 0.028}, "Li": {"Vzz_1e21_V_per_m2": 0.091, "asymmetry": 0.9, "isotope": "7Li", "quadrupole_coupling_size_MHz": 0.088, "highest_NQR_line_MHz": 0.05}, "Ti": {"Vzz_1e21_V_per_m2": -2.61, "asymmetry": 0.89, "isotope": "49Ti", "quadrupole_coupling_size_MHz": 15.6, "highest_NQR_line_MHz": 3.05}, "Sb": {"Vzz_1e21_V_per_m2": 9.77, "asymmetry": 0.52, "Vzz_axis": "at 89° to its shortest bond (to Ti)", "isotope": "121Sb", "quadrupole_coupling_size_MHz": 128, "highest_NQR_line_MHz": 36.8}}}, "structure": {"cell": {"a": 7.011, "b": 17.256, "c": 6.854}, "sites": [["Cs", "8j", 0.2232, 0.1789, 0], ["Li", "4a", 0, 0, 0.25], ["Ti", "4b", 0.5, 0, 0.25], ["Sb", "8j", 0.2287, 0.4157, 0]], "relaxed_in": "r²SCAN+rVV10", "starting_structure": "a guess, made by putting other elements into another crystal's structure, and relaxing or resizing it with learned potentials"}, "ground_state": {"method": "r²SCAN+rVV10", "program": "dft", "energy_above_hull_meV_per_atom": 0, "magnetic_order": "antiferromagnetic"}, "notes_on_the_results": {"notes": ["By Löwdin's projections, Sb's p orbital along the axis of Vzz holds 1.37 electrons, and the two across it 1.36 each on average. These counts move charge from anions to cations, so they compare only between sites with like neighbours, and to about 0.03 electron. In our tests an imbalance of under 0.2 electron followed the gradient poorly.", "Where the asymmetry is near 1, Vzz's sign and axis say little."]}, "run_times": {"this_property": ["r²SCAN+rVV10 single point with electric field gradients (24 atoms, 64 k-points, spin-polarised): 82 s on 16 vCPUs (Intel Xeon).", "r²SCAN+rVV10 single point (24 atoms, 64 k-points, spin-polarised): 2.3 min on 16 vCPUs (Intel Xeon).", "Together these used 58 vCPU-minutes."]}}